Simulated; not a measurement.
{"formula": "K2Np2S5", "space_group": "Cmce", "property": "band gap", "method": {"name": "HSE06, without phonons or spin–orbit coupling", "program": "dft", "known_error": "We have no test on such magnets, and in our tests on four magnetic dioxides of actinides HSE06 missed the measured gap by 0.3 eV on average."}, "notes": ["HSE06 with spin–orbit coupling isn't set up here for magnets.", "Spin–orbit coupling, which is left out, splits a partly filled f shell, and may change this gap markedly.", "Coordinates of k are in the reciprocal axes of the conventional cell.", "The remaining notes are on the crystal's structure and ground state.", "A partly filled 5f shell has several states in r²SCAN, and a calculation can end in one that is up to 0.1 eV per atom above the lowest, with another gap and another ranking of the magnetic orders.", "The ground state's moments on neptunium are the spins alone, without the orbital moments that spin–orbit coupling brings. The real moments on neptunium, and their order, may be quite different, or they may vanish.", "r²SCAN puts the filled 5f levels of neptunium too high and the empty ones too low, which can close a gap, and then makes its magnetic order unreliable.", "r²SCAN can give a metal moments that are too large, or that the real one lacks, and can choose the wrong order."], "caution": "The crystal's structure or ground state is in some doubt; see the notes after the results.", "values": {"band_gap_eV": 0.67, "gap_type": "direct", "valence_top_at": "zone-boundary point k = (1, 0, 0)", "conduction_bottom_at": "zone-boundary point k = (1, 0, 0)", "least_direct_gap_eV": 0.67, "band_gap_with_spin_orbit_eV": null}, "structure": {"cell": {"a": 15.252, "b": 7.669, "c": 7.675}, "sites": [["K", "8d", 0.2058, 0, 0], ["Np", "8f", 0, 0.1619, 0.3383], ["S", "4a", 0, 0, 0], ["S", "16g", 0.1111, 0.1445, 0.6442]], "relaxed_in": "r²SCAN", "starting_structure": "a calculated one from the Open Quantum Materials Database"}, "ground_state": {"method": "r²SCAN", "program": "dft", "energy_above_hull_meV_per_atom": 62, "band_gap_eV": 0.0, "band_gap_with_spin_orbit_eV": 0.0, "magnetic_order": "ferromagnetic", "kind_of_order_is_decided_in_this_method": false}, "notes_on_the_results": {"notes": ["Both edges belong to the majority spin.", "The valence bands are as high at Γ, to within 0.01 eV.", "The structure was relaxed as a metal's, since r²SCAN leaves it no gap.", "The remaining notes are on the crystal's structure and ground state.", "The magnetic order is undecided, since the lowest states are too close to rank with confidence.", "The ground state's bands, in r²SCAN, touch or overlap only slightly, and that functional can close a real gap."]}, "run_times": {"this_property": ["HSE06 single point with band energies, 2 runs (18 atoms, 36 k-points, spin-polarised): 11 min (bands at 4 k-points) and 13 min (bands at 6 k-points) on 16 vCPUs (Intel Xeon).", "HSE06 single point with band energies (18 atoms, 36 k-points, bands at 6 k-points, spin-polarised): 6.8 min on 32 vCPUs (Intel Xeon).", "PBEsol+U single point, 2 runs (18 atoms, 6 k-points, spin-polarised): 23 to 71 s each on 4 vCPUs (Intel Xeon).", "PBEsol+U search for the lowest filling of the orbitals (18 atoms, 6 k-points, spin-polarised, light settings): 2.3 min on 4 vCPUs (Intel Xeon).", "Together these used 10 vCPU-hours."]}}